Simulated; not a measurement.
{"formula": "C12H8Ag2FeN8", "space_group": "C2/c", "property": "surface energy and band edges", "of": {"face": "(0 1 0)", "termination": "half a plane of H, with 2 C at 0.92 Å, 2 N at 1.17 Å, half a plane of H at 1.65 Å and 2 C at 1.81 Å beneath it as cut"}, "method": {"name": "r²SCAN+rVV10 on a slab, with HSE06 for the band edges that are marked so", "program": "dft", "known_error": "In our tests on ten faces, ionisation energies were on average 0.4 eV off in HSE06 and 0.8 in r²SCAN, and up to 1.1 and 1.7 too low (MgO), and seven faces' affinities 0.3 and 0.4 eV off on average, and up to 0.9 and 1.2; the surface energy is untested."}, "notes": ["The cut isn't flat, but goes round some atoms.", "The cut breaks 4.5 Ag–N (2.45 Å) bonds per nm², for the two new faces together.", "The slab is bare and stoichiometric. A learned potential (PET-OMat) chose its cut and starting positions, from which r²SCAN+rVV10 relaxed it, with its middle held. A reconstruction may have been missed.", "The remaining notes are on the crystal's structure and ground state.", "The gap in r²SCAN+rVV10 is typically 20 to 30% too narrow, by our tests."], "caution": "Some of these results are doubtful; see the notes after them.", "structure": {"cell": {"a": 6.813, "b": 15.628, "c": 13.19, "beta": 97.88}, "sites": [["Ag", "4e", 0, 0.3302, 0.25], ["Ag", "4e", 0, 0.5131, 0.25], ["Fe", "4a", 0, 0, 0], ["C", "8f", 0.0467, 0.314, 0.9236], ["C", "8f", 0.0851, 0.1582, 0.1156], ["C", "8f", 0.1398, 0.257, 0.8659], ["C", "8f", 0.1507, 0.3865, 0.9596], ["C", "8f", 0.2139, 0.3795, 0.3681], ["C", "8f", 0.2348, 0.4831, 0.6676], ["N", "8f", 0.156, 0.0075, 0.392], ["N", "8f", 0.162, 0.0997, 0.0575], ["N", "8f", 0.1772, 0.0775, 0.5781], ["N", "8f", 0.1766, 0.2275, 0.1553], ["H", "8f", 0.0645, 0.1471, 0.3691], ["H", "8f", 0.102, 0.3032, 0.559], ["H", "8f", 0.0699, 0.1979, 0.8365], ["H", "8f", 0.0861, 0.4336, 1.0051]], "relaxed_in": "r²SCAN+rVV10", "starting_structure": "a measured one from the Crystallography Open Database", "slab": {"atoms": 186, "thickness_A": 23.4, "surface_cell": {"a": 6.81, "b": 13.19, "gamma": 82.1}}}, "values": {"surface_energy_J_per_m2": 0.24, "ionisation_energy_eV": 4.95, "electron_affinity_eV": 3.15, "ionisation_energy_hse06_eV": 5.8, "electron_affinity_hse06_eV": 2.7, "gap_at_face_eV": 1.79, "tensile_surface_stress_averaged_over_directions_N_per_m": 0.0, "outer_atoms_move_out_from_slab_middle_A": {"H": 0.07}}, "ground_state": {"method": "r²SCAN+rVV10", "program": "dft", "energy_above_hull_meV_per_atom": 286, "magnetic_order": "none"}, "notes_on_the_results": {"notes": ["The band edges in HSE06 rest on its gap for the crystal, of 3.10 eV. If this gap lies between the filled and the empty d levels of Fe, HSE06 may overstate it, since in pyrite it sets such levels over 1 eV farther apart than GW does (Zhang and Jiang, 2021, Front. Chem. 9, 747972).", "The remaining notes are on the crystal's structure and ground state.", "Its volume ends 12% smaller and its cell's c ends 7% shorter than in the measured structure from which it began, which is beyond the usual error.", "An atom of Fe has a shortest bond of 1.89 Å, against 2.12 in the starting structure. So it may have ended in a lower spin state than the real crystal's, and then the structure, moments and gap aren't the real one's."]}, "run_times": {"this_property": ["The learned potential PET-OMat, first guess at the structure, which DFT may not use (62 atoms): 25 s on 4 vCPUs (AMD EPYC).", "The learned potential PET-OMat, screening and relaxations of candidate slabs, 5 runs: from 11 s (at most 128 atoms) to 16 min (at most 200 atoms, 6 faces) on 16 vCPUs (AMD EPYC), summing to 55 min.", "r²SCAN+rVV10 relaxation in a fixed cell, 5 runs (cell with vacuum): from 81 s (124 atoms, 6 k-points, 8 steps) to 6.7 min (186 atoms, 2 k-points, 17 steps) on 16 vCPUs (Intel Xeon), summing to 19 min.", "r²SCAN+rVV10 single point, 10 runs: from 14 s (124 atoms, 12 k-points) to 4.2 min (248 atoms, 6 k-points, cell with vacuum) on 16 vCPUs, summing to 11 min.", "r²SCAN+rVV10 single point with band energies, 4 runs: from 13 s (62 atoms, 12 k-points, bands at 1 k-point) to 6.6 min (248 atoms, 6 k-points, bands at 14 k-points, cell with vacuum) on 16 vCPUs (Intel Xeon), summing to 10 min.", "HSE06 single point (62 atoms, 20 k-points): 61 s on 32 vCPUs (Intel Xeon).", "HSE06 single point, 2 runs (124 atoms, 2 k-points, cell with vacuum): 1.7 to 2.1 min each on 16 vCPUs (Intel Xeon).", "Together these used 27 vCPU-hours.", "These runs were for 3 cuts of its faces together."]}}